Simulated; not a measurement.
{"reaction": "BeMe2 → BeMe + Me", "what": "Loss of Me from dimethylberyllium as a radical, in the gas", "ligands": {"Me": "methyl"}, "about": "Each species is calculated as one uncharged molecule in vacuum, in its lowest form found, whatever its form in a real solid, liquid or vapour. Molecules are chosen to fill series, and some have never been made.", "series": ["Loss of Me from MMe2 as a radical, in the gas", "Loss of X from BeX2 as a radical, in the gas"], "method": {"program": "The DFT code, in Gaussian basis sets, with all electrons and scalar relativity (X2C).", "structures": "Shapes, conformers and spins were searched with the learned potential OrbMol-v2. The lowest few of each spin were then relaxed in PBE0-D3(BJ), which also gave the harmonic vibrations. That used x2c-TZVPPall on C and H, and the energies' basis on other atoms.", "energies": "Single points on those structures, each with a search for lower electronic states, in x2c-TZVPPall (quadruple zeta from K on) with added diffuse functions, and with no counterpoise correction. Open shells are unrestricted, and so is a singlet where that lowers it. Each species has the spin that is lowest in ωB97M-V, which is the main method. ωB97M(2) is a double hybrid.", "CCSD(T)": "On restricted Hartree–Fock orbitals, in x2c-TZVPPall, plus MP2's change on going to x2c-QZVPPall with added diffuse functions. Hf to Hg instead have cc-pwCVTZ-PP and cc-pwCVQZ-PP, with core potentials. The valence is correlated, with any shells just under it, and the rest is frozen. It isn't extrapolated to a complete basis.", "thermal_terms": "An ideal gas at 1 bar, of rigid rotors with PBE0-D3(BJ)'s unscaled harmonic vibrations. The entropy of modes under about 100 cm⁻¹ is damped by Grimme's formula. Only one conformer counts, so entropies and free energies of floppy molecules are rough. All the methods share these terms, and the spin–orbit shift.", "charges_and_bond_orders": "Intrinsic charges and spin populations come from the DFT code's own form of intrinsic atomic orbitals, and bond orders are Wiberg–Mayer indices in similar orbitals.", "spin_orbit_coupling": "Only degenerate radicals' first-order lowering is counted, from their PBE0 orbitals, or for a free atom from the DFT code's built-in PBE atom."}, "check_against_measurements": "This reaction counts as unchecked, as the check had too few cases like it. On 36 measured main-group bond enthalpies (nearly all to H, halogens or alkyls, and none of them to Ga or In), ωB97M-V is off by a mean of 10 kJ/mol (3.1%), and passes the marks that were set beforehand.", "check_of_the_search": "Of 139 random reactions that were searched again, with 2.5 times the effort and other random starts, 0 of 263 species and 2 of 32 saddles came out over 4 kJ/mol lower. The largest fall in a barrier was 41 kJ/mol (13%). The reaction enthalpies moved by a mean of 0.1 kJ/mol (0.04%). That leaves out 1 whose repeat hadn't ended.", "products_less_reactants": {"enthalpy_at_298_K_kJ_per_mol": {"ωB97M-V": 406.0, "PBE0-D3(BJ)": 377.6, "r²SCAN-D4": 362.1, "ωB97M(2)": 390.0, "CCSD(T)": 388.3}, "agreement": "The 5 values agree on its sign. They span 44 kJ/mol, or 11% of ωB97M-V's.", "its_parts_kJ_per_mol": {"ωB97M-V electronic energy": 419.9, "spin–orbit shift": 0.0, "PBE0-D3(BJ) zero-point energy": -18.1, "heating to 298 K": 4.2}, "PBE0-D3(BJ)_entropy_at_298_K_J_per_mol_K": 142, "ωB97M-V_Gibbs_energy_at_1_bar_kJ_per_mol": {"298 K": 364, "500 K": 334, "700 K": 304}, "D3(BJ)_dispersion's_part_of_PBE0's_value_kJ_per_mol": 2.5}, "the_broken_bond_in_PBE0-D3(BJ)": {"ligand": "Me", "distances_Å": {"Be–C": 1.68}, "bond_order": 0.52, "relaxed_force_constant_N_per_m": 266, "ligand's_intrinsic_charge_e": -0.7, "ligand's_Bader_charge_e": -0.85, "electronic_energy_to_part_the_unrelaxed_fragments_kJ_per_mol": 431, "their_relaxation_afterwards_kJ_per_mol": {"the rest": 0, "the ligand": -41}}, "ceilings_on_the_rate": {"method": "A rough ceiling, as no path was searched: the equilibrium constant, times the rate at which the two products would rejoin if every collision of hard spheres 5 Å across did so, and at most kT/h. A barrier to rejoining, a change of spin or the need to line up makes the real rate lower, perhaps by powers of ten. It's the forward rate alone, in the high-pressure limit, so a small molecule at a reactor's pressure can be far slower, and a surface far faster. The rates aren't checked against measurements, and an error of 10 kJ/mol changes one 8-fold at 300 °C. The methods share their entropies, whose error can be tenfold too, and isn't in the spread.", "200 °C": {"log10_of_the_rate_per_s": {"ωB97M-V": -27.2, "PBE0-D3(BJ)": -24.0, "r²SCAN-D4": -22.3, "ωB97M(2)": -25.4, "CCSD(T)": -25.2}, "spread_across_methods_in_powers_of_ten": 4.9, "in_ωB97M-V": {"set_by": "the products' parting", "ΔH_kJ_per_mol": 406, "log10_of_the_prefactor_of_exp(−ΔH/RT)_per_s": 17.7}}, "300 °C": {"log10_of_the_rate_per_s": {"ωB97M-V": -19.4, "PBE0-D3(BJ)": -16.8, "r²SCAN-D4": -15.3, "ωB97M(2)": -17.9, "CCSD(T)": -17.7}, "spread_across_methods_in_powers_of_ten": 4.0, "in_ωB97M-V": {"set_by": "the products' parting", "ΔH_kJ_per_mol": 406, "log10_of_the_prefactor_of_exp(−ΔH/RT)_per_s": 17.6}}, "400 °C": {"log10_of_the_rate_per_s": {"ωB97M-V": -13.9, "PBE0-D3(BJ)": -11.7, "r²SCAN-D4": -10.4, "ωB97M(2)": -12.6, "CCSD(T)": -12.5}, "spread_across_methods_in_powers_of_ten": 3.4, "in_ωB97M-V": {"set_by": "the products' parting", "ΔH_kJ_per_mol": 405, "log10_of_the_prefactor_of_exp(−ΔH/RT)_per_s": 17.6}}}, "species": [{"species": "BeMe2", "name": "dimethylberyllium", "formula": "C2H6Be", "spin": "singlet", "starts_relaxed": {"by the learned potential": 16, "by DFT, until clearly higher": 1}, "in_PBE0-D3(BJ)": {"bonds_to_the_centre": [{"ligand": "Me", "count": 2, "distances_Å": {"Be–C": 1.68}, "bond_order": 0.52, "relaxed_force_constant_N_per_m": 266, "ligand's_intrinsic_charge_e": -0.7}], "angles_degrees": {"C–Be–C": [180]}, "centre's_charge_e": {"intrinsic": 1.4, "Bader": 1.69}, "dipole_moment_D": 0.0, "highest_filled_level_eV": -8.05, "orbital_gap_eV": 7.77, "zero_point_energy_kJ_per_mol": 187.6, "entropy_at_298_K_J_per_mol_K": 281, "strongest_harmonic_infrared_bands_[cm⁻¹,km/mol]": [[207, 11], [746, 229], [1109, 46], [1251, 172], [3100, 48]], "atoms_Å": "Be 0.000 0.000 0.000; C 1.514 -0.164 -0.709; H 1.698 -1.186 -1.057; H 1.632 0.492 -1.578; H 2.323 0.084 -0.014; C -1.515 0.166 0.707; H -1.591 1.079 1.307; H -1.752 -0.670 1.373; H -2.314 0.211 -0.040"}}, {"species": "BeMe", "name": "methylberyllium", "formula": "CH3Be", "spin": "doublet", "⟨S²⟩_in_ωB97M-V": 0.751, "starts_relaxed": {"by the learned potential": 16, "by DFT, until clearly higher": 3}, "in_PBE0-D3(BJ)": {"bonds_to_the_centre": [{"ligand": "Me", "count": 1, "distances_Å": {"Be–C": 1.685}, "bond_order": 0.51, "relaxed_force_constant_N_per_m": 252, "ligand's_intrinsic_charge_e": -0.81}], "centre's_charge_e": {"intrinsic": 0.81, "Bader": 0.86}, "centre's_intrinsic_spin_population": 0.81, "dipole_moment_D": 0.34, "highest_filled_level_eV": -5.46, "orbital_gap_eV": 3.9, "zero_point_energy_kJ_per_mol": 91.3, "entropy_at_298_K_J_per_mol_K": 228, "strongest_harmonic_infrared_bands_[cm⁻¹,km/mol]": [[871, 28], [1201, 35], [1423, 14], [3020, 3], [3102, 10]], "atoms_Å": "Be 0.000 0.000 0.000; C 0.294 0.614 -1.541; H -0.526 1.255 -1.880; H 1.210 1.213 -1.567; H 0.407 -0.189 -2.277"}}, {"species": "Me", "name": "methyl radical", "formula": "CH3", "smiles": "[CH3]", "spin": "doublet", "⟨S²⟩_in_ωB97M-V": 0.753}], "run_times": ["search over shapes, conformers and spins, with the learned potential OrbMol-v2, 3 runs (4 to 9 atoms): 14 to 17 s each on 4 vCPUs (AMD EPYC).", "PBE0-D3(BJ) relaxations and vibrations, in the DFT code, 3 runs (4 to 9 atoms): 14 to 42 s each on 4 vCPUs (AMD EPYC, Intel Xeon).", "single points in four functionals, with PBE0's charges and bond orders, in the DFT code, 3 runs (4 to 9 atoms): 15 to 40 s each on 4 vCPUs (AMD EPYC).", "CCSD(T) in a triple-zeta basis, and MP2 in a quadruple-zeta one, in the DFT code (9 atoms): 13 s on 8 vCPUs (AMD EPYC).", "CCSD(T) in a triple-zeta basis, and MP2 in a quadruple-zeta one, in the DFT code, 2 runs (4 to 5 atoms): 4 to 10 s each on 4 vCPUs (AMD EPYC).", "PBE0-D3(BJ) single points of the two unrelaxed fragments, in the DFT code (5 atoms): 7 s on 4 vCPUs (AMD EPYC)."]}